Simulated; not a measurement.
{"formula": "Cs2Rb2HgSb2", "space_group": "R-3m", "property": "Mössbauer parameters", "of": {"nucleus": "121Sb"}, "method": {"name": "r²SCAN+rVV10", "program": "dft", "known_error": "In our tests its isomer shifts missed 16 measured ones by 0.5 mm/s on average, and its quadrupole couplings missed 83 measured ones of various elements, three of them Sb's, by 10% in the median."}, "notes": ["The parameters are for atoms at rest. Velocities are for the γ ray of 37.13 keV. The coupling is eQVzz, for the ground level's tabulated quadrupole moment Q of −543 mb (Stone, IAEA, INDC(NDS)-0833, 2021).", "The isomer shift is against InSb, from the density at the nucleus by a straight line that is fitted to the measured shifts of 16 sites. In our tests that line put InSb itself at +0.47 mm/s, and not at zero. How well it ranks similar crystals hasn't been tested.", "Spin–orbit coupling is left out, which can move the gradients at and beside Hg and Sb. In our tests it moved some heavy elements' by next to nothing, and Bi's in Bi₂Se₃ by over half.", "The remaining notes are on the crystal's structure and ground state.", "Without spin–orbit coupling, a narrow gap in r²SCAN+rVV10 of a compound of Sb, Te, Hg or Tl can be too wide as well as too narrow."], "values": {"sites": {"Sb": {"isomer_shift_mm_per_s": 0.39, "quadrupole_coupling_mm_per_s": -9.75, "Vzz_1e21_V_per_m2": 22.2, "asymmetry": 0, "Vzz_axis": "along c (towards a neighbouring Hg)"}}}, "structure": {"cell": {"a": 6.261, "c": 31.573}, "sites": [["Cs", "6c", 0, 0, 0.205], ["Rb", "6c", 0, 0, 0.3782], ["Hg", "3a", 0, 0, 0], ["Sb", "6c", 0, 0, 0.0841]], "relaxed_in": "r²SCAN+rVV10", "starting_structure": "a calculated one from the Open Quantum Materials Database"}, "ground_state": {"method": "r²SCAN+rVV10", "program": "dft", "energy_above_hull_meV_per_atom": 5, "magnetic_order": "none"}, "notes_on_the_results": {"notes": ["By Löwdin's projections, Sb's valence shell holds 1.71 s and 4.27 p electrons, of which the p orbital along the axis of Vzz holds 1.24 electrons, and the two across it 1.52 each on average. These counts move charge from anions to cations, so they compare only between sites with like neighbours, and to about 0.03 electron. In our tests such counts followed large changes of a gradient, but not always those of about 10%. In a few test crystals an s electron was worth about −19 mm/s of shift, and a p electron +1."]}, "run_times": {"this_property": ["r²SCAN+rVV10 single point with electric field gradients (7 atoms, 108 k-points): 32 s on 4 vCPUs (Intel Xeon).", "r²SCAN+rVV10 single point (7 atoms, 108 k-points): 31 s on 4 vCPUs (Intel Xeon).", "Together these used 4.2 vCPU-minutes."]}}